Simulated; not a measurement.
{"formula": "Ta6NbAl", "space_group": "Cmmm", "property": "orbital make-up of the electronic states", "method": {"name": "r²SCAN, with Löwdin's projections of the states", "program": "our DFT code", "known_error": "In our tests on 61 crystals, our DFT code and VASP agreed within 0.05 eV on a centre and 1 point on a share nine times in ten, but another choice of orbitals often changes a share by 10 to 60% of itself, and typically moves a centre by 0.1 eV, or by 0.3 for an early metal's d and 0.7 for a metal's p."}, "notes": ["Our DFT code projects the states on free atoms' orbitals, made orthogonal by Löwdin's method, and our own script averages over energy, so counts and shares are approximate.", "A shell's centre is the mean energy of the middle 80% of its filled states, over all its element's atoms, and its marks are the means around their 10% and 90% points. Its count includes its share of the bonds, so a formally empty shell has one too.", "Energies are from the Fermi level, and states are counted down to −17 eV. A shell may have gaps between its marks, so its centre is a mean and needn't be a level. Weight in a distant band can pull a mark far out, and the centre too.", "Densities of states are of both spins, and are converged to about 5%, except beside narrow peaks and in dips. Those at the Fermi level are averaged over about 0.1 eV, so beside a steep edge they take in its tail.", "The rest of the states lies in shells that aren't named, such as most elements' outer s, or in no orbital, as between the atoms. Most metals' empty p shells aren't projected on, so their neighbours' counts and shares take in part of that weight.", "These states are calculated without spin–orbit coupling, which would split Ta 5d."], "values": {"filled_shells": {"Ta 5d": {"electrons_per_atom": 4.0, "centre_eV": -1.81, "lower_mark_eV": -3.9, "upper_mark_eV": -0.4}, "Nb 4d": {"electrons_per_atom": 4.5, "centre_eV": -1.72, "lower_mark_eV": -3.8, "upper_mark_eV": -0.4}, "Al 3p": {"electrons_per_atom": 2.4, "centre_eV": -2.81, "lower_mark_eV": -5.3, "upper_mark_eV": -0.7}}, "states_at_the_fermi_level_per_eV_per_atom": 1.02, "mean_states_per_eV_per_atom_in_ranges_from_the_fermi_level": {"−1.5 to 0 eV": 1.32, "−0.3 to 0 eV": 1.02, "0 to 0.3 eV": 0.85, "0 to 1.5 eV": 0.59}, "shares_at_the_fermi_level_percent": {"Ta 5d": 73, "Nb 4d": 11, "Al 3p": 3, "the rest": 13}, "states_at_the_fermi_level_per_eV_per_atom_of_its_element": {"Ta 5d": 0.99, "Nb 4d": 0.86, "Al 3p": 0.27}}, "structure": {"cell": {"a": 6.593, "b": 9.283, "c": 4.622}, "sites": [["Ta", "4e", 0.25, 0.25, 0], ["Ta", "4h", 0.2316, 0, 0.5], ["Ta", "4j", 0, 0.2609, 0.5], ["Nb", "2a", 0, 0, 0], ["Al", "2b", 0.5, 0, 0]], "relaxed_in": "r²SCAN", "starting_structure": "a calculated one from the Alexandria database"}, "ground_state": {"method": "r²SCAN", "program": "our DFT code", "energy_above_hull_meV_per_atom": 61, "magnetic_order": "none"}, "notes_on_the_results": {"notes": ["Within 1.5 eV of the Fermi level the density of states, per eV and atom and averaged over about 0.1 eV, is highest (1.72) at −1.25 eV. It stays above half of that from −1.88 to +0.13 eV, which reaches beyond those 1.5 eV. Within 1.5 eV of the Fermi level it is lowest (0.33) at +0.85 eV.", "The remaining notes are on the crystal's structure and ground state.", "Another structure of this formula, one from our own calculations in space group I2_12_12_1, lies 60 meV per atom below the crystal."]}, "run_times": {"this_property": ["Our DFT code, r²SCAN single point with density of states (8 atoms, 392 k-points, 2,016-point k-mesh for the density of states): 18 s on 16 vCPUs (AMD EPYC)."]}}